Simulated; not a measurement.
{"formula": "LiWP2O7", "space_group": "P2_1", "property": "electric field gradients and quadrupole couplings", "method": {"name": "r²SCAN+U (U = 3 eV on W)", "program": "dft", "known_error": "In our tests on 74 crystals, none a known magnet or with a U, 83 quadrupole couplings lay typically 10% from the measured ones, but small ones can be far off, and in four salts with nearly degenerate d orbitals Fe's Mössbauer splittings were mostly 1.6 to 3 times too large."}, "notes": ["The gradients are for atoms at rest. Vzz is the tensor's principal value of largest size. A coupling is the size of eQVzz/h, for the isotope's tabulated quadrupole moment Q (Stone, IAEA, INDC(NDS)-0833, 2021). A site's number counts its element's sites in the structure's order.", "Spin–orbit coupling is left out, which can move the gradients at and beside W. In our tests it moved some heavy elements' by next to nothing, and Bi's in Bi₂Se₃ by over half.", "We haven't compared a gradient at W with measurement, so the known error doesn't cover it.", "The gradients are those of the magnetic state, whose order, uneven filling of the orbitals or slight distortion can give a site a gradient or an asymmetry that the structure's symmetry forbids. Where it makes a site's atoms differ, the largest is given. An NQR line leaves out the hyperfine field of that order, which would split it.", "The remaining notes are on the crystal's structure and ground state.", "The gap in r²SCAN+U may be too narrow, but a U on Mo or W can also open a gap in a crystal that is really a metal.", "The magnetic orders were compared without spin–orbit coupling, which is strong on W, and can change which is lowest.", "r²SCAN+U can choose the wrong magnetic order, or give one to a crystal that really has none."], "caution": "Some of these results are doubtful; see the notes after them.", "values": {"sites": {"Li": {"Vzz_1e21_V_per_m2": 0.139, "asymmetry": 0.89, "Vzz_axis": "at 61° to its shortest bond (to O)", "isotope": "7Li", "quadrupole_coupling_size_MHz": 0.134, "highest_NQR_line_MHz": 0.076}, "W": {"Vzz_1e21_V_per_m2": 4.66, "asymmetry": 0.84}, "P1": {"Vzz_1e21_V_per_m2": 6.08, "asymmetry": 0.2}, "P2": {"Vzz_1e21_V_per_m2": 4.78, "asymmetry": 0.21}, "O1": {"Vzz_1e21_V_per_m2": 9.84, "asymmetry": 0.15, "isotope": "17O", "quadrupole_coupling_size_MHz": 6.09, "highest_NQR_line_MHz": 1.82}, "O2": {"Vzz_1e21_V_per_m2": 10.4, "asymmetry": 0.39, "isotope": "17O", "quadrupole_coupling_size_MHz": 6.42, "highest_NQR_line_MHz": 1.87}, "O3": {"Vzz_1e21_V_per_m2": 9.52, "asymmetry": 0.5, "isotope": "17O", "quadrupole_coupling_size_MHz": 5.89, "highest_NQR_line_MHz": 1.69}, "O4": {"Vzz_1e21_V_per_m2": 9.71, "asymmetry": 0.47, "isotope": "17O", "quadrupole_coupling_size_MHz": 6.01, "highest_NQR_line_MHz": 1.73}, "O5": {"Vzz_1e21_V_per_m2": 9.62, "asymmetry": 0.56, "isotope": "17O", "quadrupole_coupling_size_MHz": 5.95, "highest_NQR_line_MHz": 1.69}, "O6": {"Vzz_1e21_V_per_m2": 9.77, "asymmetry": 0.32, "isotope": "17O", "quadrupole_coupling_size_MHz": 6.04, "highest_NQR_line_MHz": 1.78}, "O7": {"Vzz_1e21_V_per_m2": 13.1, "asymmetry": 0.52, "isotope": "17O", "quadrupole_coupling_size_MHz": 8.13, "highest_NQR_line_MHz": 2.33}}}, "structure": {"cell": {"a": 4.905, "b": 8.5, "c": 7.057, "beta": 108.72}, "sites": [["Li", "2a", 0.1862, 0, 0.1676], ["W", "2a", 0.2094, 0.3543, 0.2246], ["P", "2a", 0.2096, 0.0683, 0.5798], ["P", "2a", 0.4045, 0.6766, 0.0346], ["O", "2a", 0.0544, 0.5382, 0.3607], ["O", "2a", 0.1389, 0.1505, 0.3787], ["O", "2a", 0.2093, 0.8204, 0.9956], ["O", "2a", 0.2353, 0.5235, 0.01], ["O", "2a", 0.3832, 0.9202, 0.5816], ["O", "2a", 0.3929, 0.1733, 0.0892], ["O", "2a", 0.4074, 0.1947, 0.7356]], "relaxed_in": "r²SCAN+U (U = 3 eV on W)", "starting_structure": "a calculated one from the Alexandria database"}, "ground_state": {"method": "r²SCAN+U", "program": "dft", "energy_above_hull_meV_per_atom": 6, "magnetic_order": "ferromagnetic", "kind_of_order_is_decided_in_this_method": false}, "notes_on_the_results": {"notes": ["Where the asymmetry is near 1, Vzz's sign and axis say little.", "The remaining notes are on the crystal's structure and ground state.", "The lowest calculated mixture of competing phases rests on the fitted energy of W, with which that metal's compounds are usually off by 0.1 eV for each of its atoms, and seldom by over 0.3. Alloys and other metal-rich compounds of W are left out in r²SCAN+U, and one of them might lower the mixture.", "The magnetic order is undecided, since the lowest states are too close to rank with confidence.", "The gap depends on the order: in r²SCAN+U and on the same k-points, another state, with opposed spins and no net moment, has a gap that is 0.20 eV wider."]}, "run_times": {"this_property": ["r²SCAN+U single point with electric field gradients (22 atoms, 144 k-points, spin-polarised): 67 s on 16 vCPUs (Intel Xeon)."]}}